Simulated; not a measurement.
{"series": "Metals at charge +2 in borosilicate glass with four B to 15 Si", "what_changes": "the metal", "about": "These values are gathered from the members' own records, and the series may have further members that aren't given here. A pair of members is compared in the methods that have both. The methods disagree on it if two put it in opposite orders, each by more than any stated margin, and it's otherwise too close to tell if one is within that margin. Signs are counted likewise. A percentage is null where the mean size is within the margin. Agreement between methods doesn't show that they're right.", "quantities": [{"quantity": "the barrier to moving 10 Å from the lowest site, in eV", "methods_and_checks": ["Plane-wave PAW DFT, at Γ, as means over one to four periodic amorphous cells. The cells were quenched by a learned potential, or built by bond switching with an assumed chemistry and annealed by one, and then relaxed by DFT. r²SCAN found the structures. The other methods are single points at its lowest sites and its one or two highest tops, and may themselves prefer others. DD-PBE0 is PBE0 with 1/ε∞ of exact exchange. The guest is one added atom, and a charge is the whole cell's. The barriers missed their check, as singly charged ions' barriers in SiO₂ and As₂Se₃ were about a quarter too low, and most other films and charges are unchecked. Cells scatter by about 20%, and barriers over 2.8 eV are usually too high, as lower chains are missed."], "members": [{"member": "Mg", "note": "r²SCAN's cells give 1.34 and 1.59.", "r²SCAN": 1.47, "r²SCAN+rVV10": 1.46, "PBEsol": 1.37, "HSE06": 1.43, "DD-PBE0": 1.5}, {"member": "Ca", "note": "r²SCAN's cells give 0.88 and 1.51.", "r²SCAN": 1.2, "r²SCAN+rVV10": 1.21, "PBEsol": 1.14, "HSE06": 1.15, "DD-PBE0": 1.12}, {"member": "Sr", "note": "r²SCAN's cells give 0.77 and 1.72.", "r²SCAN": 1.25, "r²SCAN+rVV10": 1.24, "PBEsol": 1.15, "HSE06": 1.23, "DD-PBE0": 1.2}, {"member": "Ba", "note": "r²SCAN's cells give 0.89 and 1.35.", "r²SCAN": 1.12, "r²SCAN+rVV10": 1.14, "PBEsol": 1.11, "HSE06": 1.08, "DD-PBE0": 1.1}], "agreement": {"margin": 0.15, "all methods": {"on_each_member's_sign": {"agree": 4, "disagree": 0}, "on_each_pair's_order": {"agree": 3, "disagree": 0, "too_close_to_tell": 3}}, "r²SCAN+rVV10 against r²SCAN": {"on_each_member's_sign": {"agree": 4, "disagree": 0}, "on_each_pair's_order": {"agree": 3, "disagree": 0, "too_close_to_tell": 3}, "mean_difference": 0.0025, "mean_absolute_difference_as_percent_of_the_mean_size": 1.0, "mean_absolute_difference_in_changes_between_members_as_percent_of_their_mean_size": 10.0}, "PBEsol against r²SCAN": {"on_each_member's_sign": {"agree": 4, "disagree": 0}, "on_each_pair's_order": {"agree": 3, "disagree": 0, "too_close_to_tell": 3}, "mean_difference": -0.0675, "mean_absolute_difference_as_percent_of_the_mean_size": 5.4, "mean_absolute_difference_in_changes_between_members_as_percent_of_their_mean_size": 28.2}, "HSE06 against r²SCAN": {"on_each_member's_sign": {"agree": 4, "disagree": 0}, "on_each_pair's_order": {"agree": 3, "disagree": 0, "too_close_to_tell": 3}, "mean_difference": -0.0375, "mean_absolute_difference_as_percent_of_the_mean_size": 3.0, "mean_absolute_difference_in_changes_between_members_as_percent_of_their_mean_size": 8.2}, "DD-PBE0 against r²SCAN": {"on_each_member's_sign": {"agree": 4, "disagree": 0}, "on_each_pair's_order": {"agree": 3, "disagree": 0, "too_close_to_tell": 3}, "mean_difference": -0.03, "mean_absolute_difference_as_percent_of_the_mean_size": 3.6, "mean_absolute_difference_in_changes_between_members_as_percent_of_their_mean_size": 32.7}}}]}